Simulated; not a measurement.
{"step": "SiH2Cl2* → SiHCl2* + H*", "face": "Co(0001)", "about": "Part of a network of reactions for the thermal atomic layer deposition of Co on itself. The slab was cut from the crystal at rev-vdW-DF2's lattice (a = 2.478, c = 4.003 Å), and is 6.0 Å thick, with its lowest 50% of atoms held. It's a magnet in rev-vdW-DF2, with up to 1.7 μB on an atom, and the learned potentials that proposed its structures take no spin. In rev-vdW-DF2's tests of this slab with Cl, CO and an adatom, a finer k-mesh than the energies' moved an energy of adsorption by up to 0.02 eV (1.2%), a wider cell (where the site was the same) by 0.01 eV (0.7%), and more held layers by 0.02 eV (0.9%), where the percentages are of those energies' mean size. r²SCAN+rVV10 makes the clean slab a stronger magnet than rev-vdW-DF2 does (1.80 μB an atom against 1.67), and can stand apart on it: counted from CH₄ and H₂, it puts a C atom 0.67 eV higher, against at most 0.13 on the pure metals without spin.", "method": "Plane-wave PAW DFT in our DFT code. rev-vdW-DF2 made the structures and vibrations, from starts that learned potentials proposed, and r²SCAN+rVV10, optB88-vdW and RPBE are single points on those structures. optB88-vdW is close kin to rev-vdW-DF2, so their agreement shows little, and RPBE has no dispersion, so it binds large fragments too weakly. A star marks what is adsorbed. Each fragment is alone in its cell on a clean face, where a film that grows is crowded and rough. Energies are electronic, with no zero-point energy unless they say so. The slab is Co64, with its lowest 32 atoms held, in a cell of 0.85 nm² by 25 Å, with a dipole correction. Its k-mesh is 2×2 shifted for structures and 3×3 shifted for energies, which are extrapolated from a Gaussian smearing of 0.2 eV. Each energy had a search for lower electronic states. rev-vdW-DF2's also tested for a magnet, and the other methods have spin only where it found one. Wavenumbers are with the slab held still, so by the reduced mass the stretch of a bond to one of its atoms is too low, by up to about half where that atom is much the lighter. Reactants and products are each at their lowest found, and apart, from runs that aren't among those timed here. For a metal complex that any cycle doses, a whole silane, H2, O2, O3 and N2O, that is only among the forms in which it lands from the gas. Free molecules and solids were relaxed in rev-vdW-DF2 too, in cells and meshes of their own, and each method has one cutoff for them and the slab. Atoms count as bonded within 1.22 times the sum of their covalent radii plus 0.1 Å, and hollows of different stacking aren't told apart.", "search": "The learned potential PET-MAD began 18 scans and 40 guesses with the bonds half made, and refined the lowest. DFT tried 1 of the lowest paths, and a lower one may exist. Moves between sites and conformers are taken to be faster than the step. One calculator jumped between all these structures, which is the likely cause of any warning on its trajectory's energy.", "known_errors": ["Against 15 barriers of small molecules on Ru, Rh, Ir and NiAl, derived from measurements (three are those of functionals that match molecular beams, one of them RPBE), the mean absolute error was 0.41 eV (46% of the mean size) in rev-vdW-DF2, 0.50 (55%) in r²SCAN+rVV10, 0.35 (39%) in optB88-vdW and 0.16 (18%) in RPBE. On average rev-vdW-DF2 put the 7 from the gas 0.56 eV (77%) too low, the 5 splittings on the surface 0.29 eV (31%) too low and the 3 recombinations 0.28 eV (22%) too high. In rev-vdW-DF2, 29 differences between them of over 0.2 eV (0.87 on average) were 58% off, and 86% had the right sign. So rev-vdW-DF2 missed our pass mark (0.2 eV and 25%, with differences under 50% off and 85% right in sign). RPBE met it. Trends between faces are barely tested. No measured case had a halogen, a precursor or a large ligand, or was on Mo or a silicide.", "A random 162 steps were searched again on PET-MAD alone, about three times as hard and from another seed. In rev-vdW-DF2 its top was over 0.1 eV lower (about 14% of a typical barrier) in 24, and that much higher in 11. Only 10 of the lower ones were converged saddles that lead to the products, and those were at most 0.5 eV lower.", "As a test of the program alone, VASP made r²SCAN+rVV10 single points on the same structures for 1099 steps of smaller fragments without spin. Its barriers differed from our DFT code's by a mean 0.004 eV (0.6% of their mean size), and by at most 0.03."], "outcome": "In DFT a rough band between a minimum of the reactants and one of the products showed no saddle above both, so the top is the highest minimum on it.", "top_above_the_free_molecule_eV": {"rev-vdW-DF2": -0.32, "r²SCAN+rVV10": -0.4, "optB88-vdW": -0.41, "RPBE": 0.28, "range": "0.69 eV, 196% of their mean size (0.09 eV without RPBE)", "signs": "differ, but only by RPBE's"}, "in_rev-vdW-DF2": {"apart": {"H*": "H to 3 Co"}, "along_the_path": {"before": {"eV_against_the_top_on_the_structures_mesh": 0.0, "parting_Si2–H3_Å": 1.48, "bonded": "no bond to the slab"}, "top": {"eV_against_the_top_on_the_structures_mesh": 0.0, "parting_Si2–H3_Å": 1.48, "bonded": "no bond to the slab"}, "after": {"eV_against_the_top_on_the_structures_mesh": -2.26, "parting_Si2–H3_Å": 2.74, "bonded": "Cl to 3 Co (×2); Si to 3 Co; H to 3 Co"}}, "at_the_top": {"bonds_to_the_slab_Å": "none, and the nearest contact is 3.09 Å", "own_bonds_Å": {"Cl1–Si2": 2.06, "Si2–H3": 1.48, "Si2–H4": 1.48, "Si2–Cl5": 2.06}, "bader_charge_e": -0.03, "bader_charges_e": {"Cl1": -0.76, "Si2": 2.74, "H3": -0.63, "H4": -0.63, "Cl5": -0.76}, "work_function_eV": {"clean": 5.21, "with_it": 4.31}, "moment_of_the_cell_μB": {"clean": 106.89, "with_it": 106.85}, "largest_move_of_a_slab_atom_Å": 0.02, "wavenumbers_cm-1": "29i 16 22 24 35 36 176 489 533 567 674 815 923 2203 2222", "structure_Å": "Cl1 0.00 0.00 3.08; Si2 0.70 -1.53 4.28; H3 -0.41 -1.99 5.14; H4 1.86 -1.03 5.04; Cl5 1.31 -3.11 3.11"}}, "notes": ["SiH2Cl2* has no energy, as it relaxed to SiHCl* + Cl* + H*.", "SiHCl2* has no energy, as it relaxed to SiCl* + Cl* + H*.", "Past the top further bonds part, to give SiH* + 2 Cl* + H*, so the path doesn't end at the equation's products, and any backward rate follows only from detailed balance."], "doubts": ["Some of these results are doubtful; see the notes after them."], "notes_on_the_results": {"doubts": ["On PET-MAD the molecule broke as it landed in 102 of 112 tries, so it probably also has a faster way to split than this one."]}, "run_times": ["a search for a fragment's poses with the learned potential PET-MAD (69 atoms): 891 s on 16 vCPUs (AMD EPYC).", "a search for a step's saddles with the learned potential PET-MAD (69 atoms): 1,280 s on 16 vCPUs (Intel Xeon).", "rev-vdW-DF2 search for a saddle and its ends in our DFT code, with the learned potential PET-MAD choosing the steps (69 atoms): 1,573 s on 16 vCPUs (AMD EPYC).", "rev-vdW-DF2 relaxation of a slab in our DFT code (64 atoms): 82 s on 16 vCPUs (Intel Xeon).", "rev-vdW-DF2 single point on a slab in our DFT code, with a search for lower electronic states, 3 runs (64 to 69 atoms): 125 to 431 s each on 16 vCPUs (AMD EPYC, Intel Xeon).", "r²SCAN+rVV10 single point on a slab in our DFT code, with a search for lower electronic states, 2 runs (64 to 69 atoms): 301 to 793 s each on 16 vCPUs (AMD EPYC, Intel Xeon).", "optB88-vdW single point on a slab in our DFT code, with a search for lower electronic states, 2 runs (64 to 69 atoms): 136 to 157 s each on 16 vCPUs (AMD EPYC).", "RPBE single point on a slab in our DFT code, with a search for lower electronic states, 2 runs (64 to 69 atoms): 103 to 184 s each on 16 vCPUs (AMD EPYC, Intel Xeon).", "rev-vdW-DF2 force constants of an adsorbate by finite differences in our DFT code (69 atoms): 1,695 s on 16 vCPUs (Intel Xeon)."]}